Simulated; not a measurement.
{"formula": "Ba2Pd2Cu", "space_group": "C2/c", "property": "Bader charges", "method": {"name": "r²SCAN, with Bader's analysis of the density", "program": "our DFT code", "known_error": "In our tests on over 100 crystals, our DFT code's and VASP's mean charges of an element differed by 0.01 e in the median, and by about 0.3 e at most, in perchlorates, where our DFT code's match a calculation with all the electrons."}, "notes": ["A Bader charge is not an oxidation state: in a salt it's usually smaller, and in an alloy it also counts how the atoms share the space.", "Our own script averages the atoms' charges, and gives any maximum of the density on a bond between two like atoms of a non-metal or metalloid to those atoms.", "Electrons between the atoms, as in an electride, count as an atom's unless the density has a maximum there."], "values": {"mean_charges_e": {"Ba": 1.14, "Pd": -0.94, "Cu": -0.4}, "mean_basin_volumes_Å3": {"Ba": 27.1, "Pd": 25.7, "Cu": 21.8}}, "structure": {"cell": {"a": 10.014, "b": 6.063, "c": 8.613, "beta": 103}, "sites": [["Ba", "8f", 0.1529, 0.1312, 0.1551], ["Pd", "8f", 0.1215, 0.3762, 0.5045], ["Cu", "4e", 0, 0.6134, 0.25]], "relaxed_in": "r²SCAN", "starting_structure": "a calculated one from the Alexandria database"}, "ground_state": {"method": "r²SCAN", "program": "our DFT code", "energy_above_hull_meV_per_atom": 55, "magnetic_order": "none"}, "run_times": {"this_property": ["Our DFT code, r²SCAN single point with Bader charges (10 atoms, 384 k-points): 28 s on 16 vCPUs (Intel Xeon)."]}}